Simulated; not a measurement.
{"formula": "HfRhIr", "space_group": "P6_3/mmc", "property": "Mössbauer parameters", "of": {"nucleus": "193Ir"}, "method": {"name": "r²SCAN", "program": "dft", "known_error": "These runs use's own PAW data, which differ from the ground state's."}, "notes": ["Spin–orbit coupling is left out, which can move the gradients at and beside Hf and Ir. In our tests it moved some heavy elements' by next to nothing, and Bi's in Bi₂Se₃ by over half.", "The line was fitted to shifts from −2.26 to +0.26 mm/s, so one outside that range may be further off."], "structure": {"cell": {"a": 4.475, "c": 5.487}, "sites": [["Hf", "2c", "1/3", "2/3", 0.25], ["Rh", "2d", "1/3", "2/3", 0.75], ["Ir", "2a", 0, 0, 0]], "relaxed_in": "r²SCAN", "starting_structure": "a calculated one from the Alexandria database"}, "values": {"sites": {"Ir": {"isomer_shift_mm_per_s": 0.27, "quadrupole_splitting_mm_per_s": -1.34, "Vzz_1e21_V_per_m2": -8.66, "asymmetry": 0, "Vzz_axis": "along c (towards a neighbouring Ir)"}}}, "ground_state": {"method": "r²SCAN", "program": "dft", "energy_above_hull_meV_per_atom": 78, "magnetic_order": "none"}, "notes_on_the_results": {"notes": ["The parameters are for atoms at rest. Velocities are for the γ ray of 73 keV. The splitting has the sign of eQVzz, for the ground level's tabulated quadrupole moment Q of +751 mb (Stone, IAEA, INDC(NDS)-0833, 2021).", "By Löwdin's projections in the DFT code, Ir's d orbitals hold 7.99 electrons, and dxy + dx²−y² − (dxz + dyz)/2 − dz² is +0.12, with z along the axis of Vzz. These counts move charge from anions to cations, so they compare only between sites with like neighbours, and to about 0.03 electron. A positive imbalance makes Vzz more positive, but uneven p orbitals, which aren't counted, often outweigh it.", "The isomer shift is against Ir metal, from the density at the nucleus by a straight line that is fitted to the measured shifts of 7 sites. So few sites make the known error itself unsure, and five of them are complex ions, which we calculated in salts of our own choice."]}, "run_times": {"this_property": ["r²SCAN single point with electric field gradients (6 atoms, 4,860 k-points): 49 s on 4 vCPUs (Intel Xeon).", "r²SCAN single point with electric field gradients on a coarser k-mesh as a check (6 atoms, 2,352 k-points): 26 s on 4 vCPUs (Intel Xeon).", "r²SCAN single point (6 atoms, 1,089 k-points): 16 s on 4 vCPUs (Intel Xeon).", "Together these used 6.1 vCPU-minutes."]}}